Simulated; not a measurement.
{"formula": "Li2MgSi", "space_group": "P-43m", "property": "point defect", "of": {"defect": "Fe on Mg's site", "site": ["Mg", "3c", 0, 0.5, 0.5]}, "method": {"name": "DD-RSH-CAM supercell at one k-point, with the atoms held where r²SCAN left them after a search in PBEsol, and corrected for its size", "program": "VASP 6.6.1, with our DFT code for the band gap and the permittivities, and pydefect 0.10.1 for the correction", "known_error": "Only four levels of V to Ni in semiconductors were checked, which were 0.5 eV from measured ones on average and up to 1.2."}, "notes": ["VASP then ran DD-RSH-CAM on three of the defect's structures and on the perfect cell, with the atoms held. Those are the states that were stable in r²SCAN or might become so, with any other spin that lay lowest in PBEsol but that neither of the two could hold, and the hybrid hasn't tested any other charge. The valence-band top is the perfect cell's highest level, moved by r²SCAN's step from its k-point to the true top, and the gap of 0.4 eV is DD-RSH-CAM's by our DFT code. DD-RSH-CAM's share of exact exchange falls from 100% at short range to 7% at long range, which is the inverse of the crystal's electronic permittivity, and is half way between at 0.4 Å.", "Where Fe has a partly filled d or f shell, its levels are less sure, since its structures and spins come from semilocal functionals, and a hybrid too can misplace such a shell.", "An electron that might trap itself beside it wasn't sought. Only the nearest neighbours are listed, so longer bonds may be left out.", "The remaining notes are on the crystal's structure and ground state.", "A real form can lie above another if it is made at high pressure or temperature. DFT can also misrank two forms, as r²SCAN puts rutile above anatase, and hcp Co above bcc."], "caution": "Some of these results are doubtful; see the notes after them.", "structure": {"cell": {"a": 6.348}, "sites": [["Li", "1a", 0, 0, 0], ["Li", "3d", 0.5, 0, 0], ["Li", "4e", 0.227, 0.227, 0.227], ["Mg", "1b", 0.5, 0.5, 0.5], ["Mg", "3c", 0, 0.5, 0.5], ["Si", "4e", 0.7526, 0.7526, 0.7526]], "relaxed_in": "r²SCAN", "starting_structure": "a calculated one from the Materials Project"}, "values": {"host_band_gap_eV": 0.44, "stable_charges": [0], "transition_levels": []}, "ground_state": {"method": "r²SCAN", "program": "our DFT code", "energy_above_hull_meV_per_atom": 7, "magnetic_order": "none"}, "notes_on_the_results": {"notes": ["Those differ slightly, which adds to the error of any difference between the runs, and can by itself fail a check.", "Charges from +4 to −2 were calculated, in a supercell of 64 atoms whose images lie 11.0 Å apart. There, at one mean-value k-point, away from Γ, VASP relaxed 35 defect structures with PBEsol, and then, with r²SCAN, the best at each charge that the defect held. A relaxation stops, often at its first step in the second functional, once it is predicted to gain under 4 meV more in the first or 8 meV in the second, and that gain is counted. One that runs out of steps may have up to 50 meV left. The size correction (after Kumagai and Oba) uses a static permittivity of 25, from our DFT code's perturbation theory with r²SCAN. That functional gives this crystal a direct gap of only 0.46 eV, so the permittivity is a rough one, from a coarse k-mesh that avoids the points of high symmetry. Of two sites it is on the one that is lowest at a charge of 0, by 0.32 eV in PBEsol. Its other charges were started only there, and on another site its levels may differ.", "The defect is neutral at every Fermi level, with no level found in the gap. No positive state was found to be stable in the gap (though the crossing (+1/0) lies only 0.41 eV inside the valence band). No negative state was found to be stable in the gap.", "Counting from the valence-band top, the study from r²SCAN's energies, in HSE06's gap of 0.5 eV, has (+1/0) at 0.19 eV; (0/−1) at 0.43 eV. That puts (+1/0) 0.31 eV and (0/−1) 0.07 eV below HSE06's conduction-band bottom.", "At a charge of 0, with four unpaired electrons and 97% of the atoms' spin on one Fe, it has 4 Si at 2.58 to 2.62 Å, 8 Li at 2.63 to 3.18 Å and 2 Mg at 3.20 Å, where Mg had 4 Si at 2.76 Å, 8 Li at 2.84 to 3.17 Å and 2 Mg at 3.17 Å.", "In DD-RSH-CAM some of the charge is in a band at a charge of −1, so that state is left out.", "The remaining notes are on the crystal's structure and ground state.", "The crystal lies 7 meV per atom above another structure of this formula, one from our own calculations in space group P6_3mc.", "In r²SCAN, a gap as narrow as this crystal's is often half the real one, or less."]}, "run_times": {"this_property": ["Our DFT code, r²SCAN DFPT permittivity and Born charges with their ground state (16 atoms, 256 k-points, 18×18×18 k-mesh for the density and further k-points of its own for the field's response): 50 s on 16 vCPUs (AMD EPYC).", "Our DFT code, RPA@r²SCAN dielectric matrix at one q-point with its ground state (16 atoms, 4 k-points, 1,067 empty bands, 150 eV screening cutoff): 22 s on 16 vCPUs (AMD EPYC).", "Our DFT code, DD-RSH-CAM single point (16 atoms, 54 k-points): 25 s on 16 vCPUs (AMD EPYC).", "Our DFT code, DD-RSH-CAM's screened stand-in single point with band energies (16 atoms, 54 k-points, bands at 2 k-points): 50 s on 16 vCPUs (AMD EPYC).", "Our DFT code, r²SCAN single point (16 atoms, 54 k-points): 8 s on 4 vCPUs (AMD EPYC).", "Our DFT code, HSE06 single point with band energies (16 atoms, 54 k-points, bands at 2 k-points): 37 s on 16 vCPUs (AMD EPYC).", "Our DFT code, r²SCAN single point with band energies (16 atoms, 5×5×5 k-mesh, bands at 4 k-points): 8 s on 4 vCPUs (AMD EPYC).", "Our DFT code, r²SCAN DFPT permittivity and Born charges with their ground state (16 atoms, 32 k-points): 2.0 min on 4 vCPUs (AMD EPYC).", "Our DFT code, r²SCAN DFPT Γ-point phonons with their ground state (16 atoms, 32 k-points): 2.8 min on 16 vCPUs (AMD EPYC).", "pydefect, finite-size charge corrections, 38 runs: 2 to 4 s each on 4 vCPUs (AMD EPYC), summing to 83 s.", "Its runs, timed or not, include those on the perfect crystal, and the semilocal search for the defect's structures."]}}